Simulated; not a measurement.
{"subject": "ZnO with Zr on 2.08% of the Zn sites (8.8×10²⁰ cm⁻³)", "series": ["Dopants on 2.08% of the Zn sites of ZnO (8.8×10²⁰ cm⁻³)", "Zr on Zn in ZnO"], "host": {"name": "ZnO", "space_group": "P6_3mc", "conventional_vectors_ang": {"a": [3.235, 0.0, 0.0], "b": [-1.618, 2.802, 0.0], "c": [0.0, 0.0, 5.212]}, "about": "Its lattice was relaxed beforehand in our DFT code, with r²SCAN.", "conduction_edge_at": "Γ", "valence_edge_at": "Γ"}, "cell": {"about": "One neutral dopant in a periodic cell with the undoped lattice, so the dopants form an ordered array, all of them substitutional, with no pairs, clusters or compensating defects. It doesn't show whether so much can be dissolved, or how much of it would be active in a real sample. In particular, one neutral dopant can't form a negative DX centre by taking another's electron.", "formula": "Zn47O48Zr", "nearest_dopants_apart_ang": 10.4, "vectors_ang": [[0.0, 0.0, -10.423], [-9.706, -5.604, 0.0], [-9.706, 5.604, 0.0]]}, "structure": {"method": "r²SCAN in VASP 6.6.1 (our patched build), on a k-mesh of 3×3×3, through Γ, with our own optimiser. PBEsol first relaxed 6 starts with no symmetry in a cell of 72 atoms: the dopant on its site, with its neighbours moved out or in, with a bond broken in either of two ways, and shaken. r²SCAN then relaxed the lowest few there, each with the symmetry that it nearly had, and the best once more with no symmetry and a bond stretched. That search was repeated in a cell of 32 atoms, where free electrons cost more, and its best form, if new, was tried too. The lowest, and up to five others that might be lower at this concentration, were then relaxed in this cell. A form with less symmetry is taken only if it's lower by about 0.03 eV. In r²SCAN, a dopant whose valence differs from the replaced atom's began with a moment, and unless one is given lost it, or was lower without it. A hybrid's own relaxation, which wasn't run, might trap a carrier that this leaves free.", "known_error": "The search can miss a lower form for a dopant with two or more spare electrons. ", "site": "Zn site, beside 4 O", "point_group": "3m", "keeps_the_site's_symmetry": true, "dopant's_move_ang": 0.07, "bonds_ang": ["O 1.981", "O 1.981", "O 1.981", "O 1.992"], "the_replaced_atom's_bonds_ang": ["O 1.971", "O 1.971", "O 1.971", "O 1.978"], "atoms_near_the_dopant_ang": ["Zr 0.000 0.000 0.000", "O 1.648 -0.951 -0.554", "O -1.648 -0.951 -0.554", "O 0.000 1.903 -0.554", "O 0.000 0.000 1.992", "O 0.000 0.000 -2.987", "Zn -1.686 -0.973 -2.629", "Zn 0.000 1.947 -2.629", "Zn 1.686 -0.973 -2.629", "Zn 3.342 0.014 0.096", "Zn -3.342 0.014 0.096", "Zn 1.659 -2.901 0.096", "Zn -1.659 -2.901 0.096", "Zn 1.683 2.888 0.096", "Zn -1.683 2.888 0.096", "Zn -1.671 -0.964 2.763", "Zn 0.000 1.929 2.763", "Zn 1.671 -0.964 2.763", "O 0.000 -3.700 -0.561", "O 3.204 1.850 -0.561", "O -3.204 1.850 -0.561", "O -3.218 -0.004 2.051", "O 1.612 -2.785 2.051", "O -1.612 -2.785 2.051", "O 1.605 2.789 2.051", "O -1.605 2.789 2.051", "O 3.218 -0.004 2.051"]}, "lattice_strain": {"method": "r²SCAN in VASP 6.6.1 (our patched build): the doped cell's stress, less the undoped cell's and corrected for the plane waves' cutoff and the forces left on its atoms, over the host's stiffness. This is the strain that would free the cell, to first order, averaged over the dopant's orientations. It includes the free carriers' own effect. The bands below are at the undoped lattice, and the gap's further change is the undoped host's under this strain, in r²SCAN.", "known_error": "Against measured lattices, for 17 dopants in Si, Ge, diamond, GaAs, GaSb and two oxides, the median error in the strain over the dopants' density was 0.25 Å³, or 9%, with every sign right, which passed our check. In those oxides, Nb's in SrTiO₃ was 1% too large, and Sn's in In₂O₃ 37% too small. It has no layered host.", "mean_linear_strain_percent": 0.422, "by_axis_percent": {"across c": 0.445, "along c": 0.377}, "linear_strain_over_the_dopants'_density_ang3": 4.79, "gap's_further_change_eV": -0.018}, "bands": {"method": "Each method is a self-consistent run in VASP 6.6.1 (our patched build) on the structure above, with a Gaussian smearing of 0.08 eV and no spin–orbit coupling. Our own script unfolds its orbitals by projecting them on the host's Bloch states. A doped cell's band edge is where most of the weight of the host's edge state has gone, so the dopant's own states may lie in the gap beyond it. Where the dopant splits degenerate states, an edge or valley is the mean of those that fold onto one k-point of the cell. Changes are from the same cell with no dopant, and an edge's own shift is against the mean potential at the cores of the host's atoms beyond the dopant's neighbours. A share on an atom is that of the weight within all the atoms' spheres. Carriers count as free where over half of their orbital (or 35%, if that gives a whole number of them) lies on the host's few states nearest the edge, or nearly all on its nearest dozen, and the edge itself holds some. Two filled orbitals that share one such state evenly count as one. The plane waves reach 430 eV, with the PAW files O_GW, Zn_GW and Zr_sv. The undoped host's Fermi surface for that many carriers comes from fine k-meshes of its primitive cell, in the same method, at 0 K, and gives the rigid bands' values. The unfolded band's shift and slope at one pair of k-points then give the values with the dopant, and those with the same carriers in a uniform background in its place. Those points lie away from the array's Bragg planes, on HSE06's surface for the nearest of 0.5, 1, 2 or 3 carriers in the cell. An ordered array also slows an orbital just by mixing in the host's states that it folds nearby, as a random alloy wouldn't. So the slope is divided by that which the same mixture of up to 14 of the nearest would have in the rigid bands. The Fermi level and the edges keep the array's repulsion between those states, except among nearly level ones, whose mean is taken. The optical mass is ne²/ε₀ωp², with ωp unscreened, so a measured plasma edge lies lower by about √ε∞. It has no enhancement by phonons. None of these functionals has the carriers' dynamical screening, which narrows a real doped crystal's gap, and only the hybrid has part of their exchange. The absorption edge is the lowest vertical transition that the carriers don't block, whether or not it's allowed, with no excitons or band tails. The band that holds no carriers is taken to shift as its edge does. The array folds host states near the conduction edge onto each other, and the dopant's self-consistent potential mixes them. The scattering potential is the root-mean-square matrix element between those that first become nearly level, about 1.05 eV from the edge and 0.60 Å⁻¹ apart, times the cell's volume. Where a second band is nearly level at the same wavevector, the mean includes the element with it too, which may be zero by symmetry. In the Born approximation the rate of scattering between them goes as its square. It isn't a mobility, and says nothing of scattering between other states. It's left out where the dopant mixes them strongly with further levels. Levels are from the doped cell's valence edge, and their ranges are over the k-points that were run. The dopant's own are the states with over a quarter of their weight on it, within the energies that were looked at.", "known_error": "The masses missed our check against measured plasma energies: for 10 pairs of host and dopant, HSE06's median error was 32%, and the meta-GGAs' 19 to 34%. In HSE06, Mo in In₂O₃ got no mass, and counts as a miss. P in Ge was within 1%, Sn in In₂O₃ about 10% too light, C in GaAs 45% too heavy, and Nb in SrTiO₃ 65% too light. Two labs' masses for Al in ZnO themselves differ by a factor of 1.8. The rise of the absorption edge, or of the Fermi level over the valence edge, missed our check: for 10 donors in oxides and GaN, HSE06's was always above the measured one, by a median of 0.24 eV, or 82%, and the meta-GGAs' by 0.23 to 0.29 eV. It had the right order in 39 of the 41 pairs of one lab's samples that differ by over 0.05 eV. The gap's narrowing by carriers missed our check: for Si in β-Ga₂O₃ and Zn in GaAs, HSE06 gave only about 12% of that inferred from measurements, and the meta-GGAs about 5%. In our tests on F in ZnO and Al in Si, a cutoff of 620 eV with finer grids moved the meta-GGAs' change of gap, Fermi level and mass by at most 1%. For Al in 54 atoms of Si, a finer k-mesh moved HSE06's by 3%, 1% and under 1%. The array's shape matters. For 147 dopants in two shapes of cell, scaled to one concentration, r²SCAN's change of gap differed by a median of 0.012 eV (28% of it), and for one in ten by over 0.04 eV, or more than its own size. Between two shapes of cell, for 120 donors and acceptors in r²SCAN, the dopant's effect on the Fermi level differed by a median of 0.006 eV (2% of its depth), and for one in ten by over 0.04 eV (9%). Its effect on the mass differed by under 4% of the mass for nine in ten.", "HSE06, a screened hybrid": {"k_mesh": "2×2×2, shifted off Γ", "spin": "It was run without spin.", "outcome": "Each dopant gives 2 free electrons to the host's conduction band, or 1.8×10²¹ cm⁻³.", "undoped_gap_eV": 2.513, "gap_change_eV": -0.174, "conduction_edge": {"shift_eV": -0.197, "weight_kept_percent": 98, "on_the_dopant_percent": 0.9}, "valence_edge": {"shift_eV": -0.022, "weight_kept_percent": 87, "on_the_dopant_percent": 0.1}, "free_electrons": {"with_the_dopant": {"fermi_level_above_the_conduction_edge_eV": 1.473, "fermi_level_above_the_valence_edge_eV": 3.812, "absorption_edge's_rise_eV": 1.481, "optical_mass_in_electron_masses": 0.486, "unscreened_plasma_energy_eV": 2.24}, "undoped_in_a_uniform_background": {"gap_change_eV": -0.192, "fermi_level_above_the_conduction_edge_eV": 1.507, "absorption_edge's_rise_eV": 1.497, "optical_mass_in_electron_masses": 0.479, "unscreened_plasma_energy_eV": 2.25}, "undoped_with_rigid_bands": {"fermi_level_above_the_conduction_edge_eV": 1.443, "absorption_edge's_rise_eV": 1.626, "optical_mass_in_electron_masses": 0.494, "optical_mass_by_axis": {"across c": 0.5, "along c": 0.481}, "unscreened_plasma_energy_eV": 2.22, "states_at_the_fermi_level_per_eV_cm3": 2.5e+21}}, "band_at_the_fermi_surface": {"slope_over_the_undoped_band's": 1.02, "with_only_the_seven_nearest_put_down_to_the_array": 1.01, "with_the_array's_own_slowing": 1.01, "weight_kept_percent": 97, "on_the_dopant_percent": 0.9, "mostly_in_its_shell": "s", "on_the_replaced_atom_when_undoped_percent": 0.9}, "scattering_potential_for_electrons_eV_ang3": 28.0, "dopant's_own_levels": [{"shell": "d", "lies": "in the conduction band", "mean_eV": 5.48, "range_eV": [5.44, 5.49], "filled_percent": 0, "on_the_dopant_percent": 74}], "energies_looked_at_eV": [-1.1, 5.8]}, "r²SCAN, a meta-GGA": {"k_mesh": "3×3×3, through Γ", "spin": "It was run without spin.", "outcome": "Each dopant gives 2 free electrons to the host's conduction band, or 1.8×10²¹ cm⁻³.", "undoped_gap_eV": 1.232, "gap_change_eV": -0.021, "conduction_edge": {"shift_eV": -0.031, "weight_kept_percent": 98, "on_the_dopant_percent": 0.8}, "valence_edge": {"shift_eV": -0.01, "weight_kept_percent": 87, "on_the_dopant_percent": 0.1}, "free_electrons": {"with_the_dopant": {"fermi_level_above_the_conduction_edge_eV": 1.441, "fermi_level_above_the_valence_edge_eV": 2.653, "absorption_edge's_rise_eV": 1.595, "optical_mass_in_electron_masses": 0.531, "unscreened_plasma_energy_eV": 2.14}, "undoped_in_a_uniform_background": {"gap_change_eV": -0.037, "fermi_level_above_the_conduction_edge_eV": 1.481, "absorption_edge's_rise_eV": 1.618, "optical_mass_in_electron_masses": 0.522, "unscreened_plasma_energy_eV": 2.16}, "undoped_with_rigid_bands": {"fermi_level_above_the_conduction_edge_eV": 1.471, "absorption_edge's_rise_eV": 1.645, "optical_mass_in_electron_masses": 0.523, "optical_mass_by_axis": {"across c": 0.53, "along c": 0.509}, "unscreened_plasma_energy_eV": 2.16, "states_at_the_fermi_level_per_eV_cm3": 2.6e+21}, "rigid_bands'_change_with_spin_orbit_coupling": {"fermi_level's_depth_eV": 0.0, "optical_mass_percent": 0}}, "band_at_the_fermi_surface": {"slope_over_the_undoped_band's": 0.99, "with_only_the_seven_nearest_put_down_to_the_array": 0.98, "with_the_array's_own_slowing": 0.98, "weight_kept_percent": 97, "on_the_dopant_percent": 0.9, "mostly_in_its_shell": "d", "on_the_replaced_atom_when_undoped_percent": 0.9}, "scattering_potential_for_electrons_eV_ang3": 19.0, "dopant's_own_levels": [{"shell": "d", "lies": "in the conduction band", "mean_eV": 4.15, "range_eV": [4.11, 4.18], "filled_percent": 0, "on_the_dopant_percent": 67}], "energies_looked_at_eV": [-1.2, 4.7]}, "TASK, a meta-GGA made for band gaps": {"k_mesh": "3×3×3, through Γ", "spin": "It was run without spin.", "outcome": "Each dopant gives 2 free electrons to the host's conduction band, or 1.8×10²¹ cm⁻³.", "undoped_gap_eV": 2.066, "gap_change_eV": -0.079, "conduction_edge": {"shift_eV": -0.084, "weight_kept_percent": 98, "on_the_dopant_percent": 0.8}, "valence_edge": {"shift_eV": -0.005, "weight_kept_percent": 86, "on_the_dopant_percent": 0.1}, "free_electrons": {"with_the_dopant": {"fermi_level_above_the_conduction_edge_eV": 1.383, "fermi_level_above_the_valence_edge_eV": 3.37, "absorption_edge's_rise_eV": 1.484, "optical_mass_in_electron_masses": 0.512, "unscreened_plasma_energy_eV": 2.18}, "undoped_in_a_uniform_background": {"gap_change_eV": -0.093, "fermi_level_above_the_conduction_edge_eV": 1.419, "absorption_edge's_rise_eV": 1.505, "optical_mass_in_electron_masses": 0.503, "unscreened_plasma_energy_eV": 2.2}, "undoped_with_rigid_bands": {"fermi_level_above_the_conduction_edge_eV": 1.4, "absorption_edge's_rise_eV": 1.58, "optical_mass_in_electron_masses": 0.505, "optical_mass_by_axis": {"across c": 0.513, "along c": 0.491}, "unscreened_plasma_energy_eV": 2.19, "states_at_the_fermi_level_per_eV_cm3": 2.5e+21}}, "band_at_the_fermi_surface": {"slope_over_the_undoped_band's": 0.99, "with_only_the_seven_nearest_put_down_to_the_array": 0.99, "with_the_array's_own_slowing": 0.98, "weight_kept_percent": 97, "on_the_dopant_percent": 0.9, "mostly_in_its_shell": "d", "on_the_replaced_atom_when_undoped_percent": 0.9}, "scattering_potential_for_electrons_eV_ang3": 28.0, "dopant's_own_levels": [{"shell": "d", "lies": "in the conduction band", "mean_eV": 4.58, "range_eV": [4.52, 4.67], "filled_percent": 0, "on_the_dopant_percent": 68}], "energies_looked_at_eV": [-1.2, 5.5]}, "LAK, a meta-GGA made for gaps and bonding": {"k_mesh": "3×3×3, through Γ", "spin": "It was run without spin.", "outcome": "Each dopant gives 2 free electrons to the host's conduction band, or 1.8×10²¹ cm⁻³.", "undoped_gap_eV": 1.462, "gap_change_eV": -0.006, "conduction_edge": {"shift_eV": -0.016, "weight_kept_percent": 98, "on_the_dopant_percent": 0.8}, "valence_edge": {"shift_eV": -0.01, "weight_kept_percent": 86, "on_the_dopant_percent": 0.1}, "free_electrons": {"with_the_dopant": {"fermi_level_above_the_conduction_edge_eV": 1.405, "fermi_level_above_the_valence_edge_eV": 2.861, "absorption_edge's_rise_eV": 1.572, "optical_mass_in_electron_masses": 0.528, "unscreened_plasma_energy_eV": 2.15}, "undoped_in_a_uniform_background": {"gap_change_eV": -0.015, "fermi_level_above_the_conduction_edge_eV": 1.442, "absorption_edge's_rise_eV": 1.601, "optical_mass_in_electron_masses": 0.519, "unscreened_plasma_energy_eV": 2.16}, "undoped_with_rigid_bands": {"fermi_level_above_the_conduction_edge_eV": 1.437, "absorption_edge's_rise_eV": 1.611, "optical_mass_in_electron_masses": 0.52, "optical_mass_by_axis": {"across c": 0.526, "along c": 0.508}, "unscreened_plasma_energy_eV": 2.16, "states_at_the_fermi_level_per_eV_cm3": 2.6e+21}}, "band_at_the_fermi_surface": {"slope_over_the_undoped_band's": 0.98, "with_only_the_seven_nearest_put_down_to_the_array": 0.98, "with_the_array's_own_slowing": 0.98, "weight_kept_percent": 97, "on_the_dopant_percent": 0.9, "mostly_in_its_shell": "d", "on_the_replaced_atom_when_undoped_percent": 0.9}, "scattering_potential_for_electrons_eV_ang3": 19.0, "dopant's_own_levels": [{"shell": "d", "lies": "in the conduction band", "mean_eV": 4.21, "range_eV": [4.1, 4.26], "filled_percent": 0, "on_the_dopant_percent": 67}], "energies_looked_at_eV": [-1.1, 5.0]}, "agreement": "The methods agree on the number of free carriers. At the undoped lattice the gap narrows in HSE06, r²SCAN and TASK, and changes by no more than 0.01 eV in LAK. Against the rigid bands', the optical mass changes by no more than 8% in HSE06, r²SCAN, TASK and LAK."}, "run_times": ["PBEsol relaxation of a doped cell in VASP, 6 runs (72 atoms): 418 to 1,419 s each on 16 vCPUs (AMD EPYC).", "r²SCAN relaxation of a doped cell in VASP, 9 runs (32 to 96 atoms): 889 to 10,599 s each on 32 vCPUs (AMD EPYC, Intel Xeon).", "PBEsol relaxation of a doped cell in VASP, 6 runs (32 atoms): 117 to 476 s each on 8 vCPUs (AMD EPYC, Intel Xeon).", "r²SCAN relaxation of a doped cell in VASP, 3 runs (32 atoms): 672 to 3,035 s each on 16 vCPUs (AMD EPYC, Intel Xeon).", "r²SCAN bands of the doped cell in VASP (96 atoms): 892 s on 32 vCPUs (AMD EPYC).", "r²SCAN bands of the undoped cell in VASP (96 atoms): 672 s on 32 vCPUs (AMD EPYC).", "r²SCAN bands of the undoped cell with carriers in a uniform background in VASP (96 atoms): 1,042 s on 32 vCPUs (AMD EPYC).", "TASK bands of the doped cell in VASP (96 atoms): 1,365 s on 32 vCPUs (AMD EPYC).", "TASK bands of the undoped cell in VASP (96 atoms): 1,101 s on 32 vCPUs (AMD EPYC).", "TASK bands of the undoped cell with carriers in a uniform background in VASP (96 atoms): 1,114 s on 32 vCPUs (AMD EPYC).", "LAK bands of the doped cell in VASP (96 atoms): 891 s on 32 vCPUs (AMD EPYC).", "LAK bands of the undoped cell in VASP (96 atoms): 741 s on 32 vCPUs (AMD EPYC).", "LAK bands of the undoped cell with carriers in a uniform background in VASP (96 atoms): 1,429 s on 32 vCPUs (AMD EPYC).", "HSE06 bands of the doped cell in VASP (96 atoms): 12,134 s on 32 vCPUs (AMD EPYC).", "HSE06 bands of the undoped cell in VASP (96 atoms): 9,246 s on 32 vCPUs (AMD EPYC).", "HSE06 bands of the undoped cell with carriers in a uniform background in VASP (96 atoms): 7,851 s on 32 vCPUs (AMD EPYC).", "r²SCAN stress of the doped cell in VASP (96 atoms): 2,356 s on 32 vCPUs (AMD EPYC).", "r²SCAN stress of the undoped cell in VASP (96 atoms): 1,824 s on 32 vCPUs (AMD EPYC)."]}